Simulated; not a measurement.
{"formula": "Rb2U2TiSe6", "space_group": "C2/m", "property": "magnetic ground state among collinear orders", "method": {"name": "r²SCAN+rVV10", "program": "dft", "known_error": "On compounds of Ce, Yb and the actinides in our tests, it told rightly whether a magnet has a net moment or is an antiferromagnet in 29 of 41, and gave moments to 30 of 43 that have no magnetic order. Its competing phases and elements may have used any of our builds. Put on one zero, their energies agreed within 0.13 meV per atom in nine of ten, but about one magnetic run in fifty ended in another state."}, "notes": ["The moments are spins alone, and a site's is that within a sphere whose radius is about 0.4 of its atom's shortest bond.", "A label such as Se1 counts that element's sites, in the structure's order.", "The values with spin–orbit coupling rest on a further run, with no atom moved and the spins started along c. All the others leave it out. A small change in an actinide's spin doesn't show that the coupling matters little.", "The polarisation is averaged over about 0.1 eV.", "A partly filled 5f shell has several states in r²SCAN, and a calculation can end in one that is up to 0.1 eV per atom above the lowest, with another gap and another ranking of the magnetic orders.", "The moments on uranium are the spins alone, without the orbital moment, which opposes the spin and is usually as large or larger. The real moments on uranium, and their order, may be quite different, or they may vanish.", "Without a U, r²SCAN+rVV10 can turn an insulating sulfide or selenide with moments into a metal, as r²SCAN did GaV₄S₈ in our tests, though most such metals had no gap in HSE06 either.", "r²SCAN+rVV10 can give a metal moments that are too large, or that the real one lacks, and can choose the wrong order."], "caution": "Some of these results are doubtful; see the notes after them.", "values": {"magnetic_order": "ferromagnetic", "kind_of_order_is_decided_in_this_method": false, "net_moment_μB_per_formula_unit": 6.0, "magnetisation_T": 0.2, "site_moments_μB": {"U": 2.28, "Ti": 1.04, "Se1": -0.07, "Se2": -0.07}, "spin_polarisation_at_fermi_level_percent": 100, "whole_band_gap_of_the_insulating_spin_eV": 2.53, "with_spin_orbit": {"sizes_of_spin_moments_μB": {"U": 2.12, "Ti": 1.08}, "net_spin_moment_μB_per_formula_unit": 5.78}, "without_it_on_the_same_k_points": {"sizes_of_spin_moments_μB": {"U": 2.28, "Ti": 1.04}, "net_spin_moment_μB_per_formula_unit": 6.0}, "list_of_orders": [{"order": "parallel spins", "energy_meV_per_magnetic_atom": 0}, {"order": "spins opposed in none of the Ti–U pairs at 4.04 Å, none of the U–U pairs at 4.05 Å, none at 4.07 Å and all at 8.38 Å", "energy_meV_per_magnetic_atom": 0.4}, {"order": "spins opposed in none of the Ti–U pairs at 4.04 Å, none of the U–U pairs at 4.05 Å, half at 4.07 Å and none at 8.38 Å", "energy_meV_per_magnetic_atom": 38}, {"order": "spins opposed in all of the Ti–U pairs at 4.04 Å, none of the U–U pairs at 4.05 Å, all at 4.07 Å and none at 8.38 Å", "energy_meV_per_magnetic_atom": 70}, {"order": "Ti opposed to U (spins opposed in all of the Ti–U pairs at 4.04 Å, none of the U–U pairs at 4.05 Å, none at 4.07 Å and none at 8.38 Å) (0.7 μB on Ti)", "energy_meV_per_magnetic_atom": 81}]}, "structure": {"cell": {"a": 7.081, "b": 12.118, "c": 8.415, "beta": 106.67}, "sites": [["Rb", "4g", 0, 0.1706, 0], ["U", "4h", 0, 0.333, 0.5], ["Ti", "2c", 0, 0, 0.5], ["Se", "4i", 0.2493, 0, 0.3103], ["Se", "8j", 0.2248, 0.1574, 0.6919]], "relaxed_in": "r²SCAN+rVV10", "starting_structure": "a calculated one from the Alexandria database"}, "ground_state": {"method": "r²SCAN+rVV10", "program": "dft", "energy_above_hull_meV_per_atom": 25}, "notes_on_the_results": {"notes": ["By their coarse meshes of k-points, the list's energies can be several meV off.", "The magnetic order is undecided, since the lowest states are too close to rank with confidence. One of them has opposed spins and no net moment, and the values are for another.", "This is the lowest state found from 13 collinear starts. The list's distances and energies, per U or Ti atom, are from rougher runs with fewer k-points, on the structure relaxed from parallel spins. With the full k-points, and relaxed only where that promised a gain, the best other state lies 0.1 meV per U or Ti atom higher. The list leaves out further states, from +63 up.", "It is a half-metal, with its gap in the minority spin. r²SCAN puts the filled 5f levels of uranium too high and the empty ones too low, which can close a gap, and then makes its magnetic order and spin polarisation unreliable."]}}